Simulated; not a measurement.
{"formula": "La2MgZrO", "space_group": "P4/mmm", "property": "optical response and colour of a metal", "method": {"name": "r²SCAN", "program": "dft", "known_error": "In our tests on 21 metals, its reflectance near 633 nm missed the measured one by 4 percentage points in the median, but by 19 to 28 in copper, TiN and AuAl₂, and in an earlier test by 38 in VN."}, "notes": ["The spectrum is that of independent particles, without local fields or spin–orbit coupling. The free electrons' damping isn't calculated, but taken as 0.1 eV. The transitions between bands are smeared by 0.1 eV, and their lifetimes, which would smooth peaks and dips, are left out.", "A reflectance is a flat surface's at normal incidence, and the colour is that of its mirror reflection in daylight. They and ε are means over polarisations. The film is free-standing and has that mean ε, and the sunlight is AM1.5G. The sphere is far smaller than the wavelength, and a value for a range is a mean over photon energy. The dip is the lowest clear local minimum from 390 to 750 nm, and its place is only rough.", "These are the figures of the magnetic order that is given, and can change much with that order. The plasma energy and colour can be far off if the moments are false. r²SCAN misplaces the f levels of La, so the transitions from or to them are unreliable.", "The lowest plasmon is taken as the first energy at which ε₁ rises through zero with an ε₂ under 2, or under 5 if that zero is sharp. The strongest peak of energy loss can lie far higher. Over 8 eV ε₁ often grazes zero, so the plasmon can be many eV wide, and another zero could have counted. Its energy hasn't been tested against measurement.", "The remaining notes are on the crystal's structure and ground state.", "r²SCAN can give a metal moments that are too large, or that the real one lacks, and can choose the wrong order."], "structure": {"cell": {"a": 5.335, "c": 4.294}, "sites": [["La", "2e", 0, 0.5, 0.5], ["Mg", "1a", 0, 0, 0], ["Zr", "1c", 0.5, 0.5, 0], ["O", "1d", 0.5, 0.5, 0.5]], "relaxed_in": "r²SCAN", "starting_structure": "a calculated one from the Alexandria database"}, "values": {"unscreened_plasma_energy_of_free_electrons_eV": 2.8, "polarisation_of_plasmon_and_onset": "none, as they are those of the mean ε", "lowest_plasmon_eV": 9.11, "interband_onset_eV": null, "reflectance_percent": {"450 nm": 57, "550 nm": 62, "633 nm": 55, "650 nm": 54}, "permittivity_at_633_nm": {"ε1": 1.4, "ε2": 24}, "dip_in_reflectance": {"wavelength_nm": 700, "reflectance_percent": 52}, "interband_ε2": {"0.5 eV": 53, "0.75 eV": 35, "1 eV": 30, "1.25 eV": 26, "1.5 eV": 21, "2 eV": 25, "3 eV": 9.1, "5 eV": 3.3}, "colour_CIELAB": {"L*": 82, "a*": -4, "b*": 2, "C*": 5}, "sunlight_absorbed_by_an_opaque_piece_percent": 42, "daylight_through_a_10_nm_film_percent": 21, "width_of_hyperbolic_range_eV": 0.0, "absorption_of_a_small_sphere_in_water_um2_per_um3": {"400 to 700 nm": 19, "700 to 1350 nm": 6.0}, "mean_interband_ε2_from_800_to_2500_nm": 31}, "ground_state": {"method": "r²SCAN", "program": "dft", "energy_above_hull_meV_per_atom": 84, "magnetic_order": "antiferromagnetic"}, "notes_on_the_results": {"notes": ["The mean ε₁ first rises through zero at 0.93 eV, but with an ε₂ of 30 that is too damped to count as a plasmon. The lowest zero that is sharp, or has little loss, is the plasmon at 9.11 eV. By axis, the lowest plasmons are: 7.27 eV (a zero at 1.55 eV is too damped) across c and none under 8 eV (a zero at 0.70 eV is too damped) along c.", "Up to 8 eV, the mean ε₂ of the transitions between bands has a local peak of 4.1 at 6.0 eV. It is already over 1 at 0.3 eV, the lowest energy that is looked at, so no onset is given. A clear window, in which it stays under 1 just above the plasmon, is looked for only where the plasmon lies under 5 eV.", "At 633 nm, by axis, ε is 2.7 + 22i across c and −1.1 + 29i along c. Depending on the polarisation, it reflects 53% across c and 60% along c, a contrast of 7 points.", "Between 0.5 and 5 eV, a small sphere of it in water absorbs with its most prominent peak at 4.92 eV, where its cross-section for each volume is 119 μm² per μm³ and ε is −1.8 + 3.5i. The sphere's plasmon needs ε₁ near −3.5 and a small ε₂.", "From 7.27 eV to 8 eV, the highest that is looked at, ε₁ is negative for one polarisation and positive for another, and that is the widest of several such stretches. But to count as hyperbolic it has to be larger in size than ε₂ in both, and no such range is 0.05 eV wide. Within that stretch it comes nearest at 7.88 eV, where ε is 0.55 + 2.4i across c and −1.4 + 1.7i along c."]}, "run_times": {"this_property": ["r²SCAN single point with independent-particle optics (10 atoms, 350 k-points, 175-point k-mesh for the optics, 179 bands, k·p interpolation between the k-points, spin-polarised): 53 s on 16 vCPUs (AMD EPYC)."]}}